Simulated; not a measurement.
{"property": "capture of carriers at a defect's level", "host": "Hf₀.₅Zr₀.₅O₂ in hafnia's polar orthorhombic form, with Hf and Zr in alternate (001) planes", "formula": "HfZrO4", "space_group": "Pc", "defect": "F on a site of O next to Y on a site of Zr", "symbol": "F_O–Y_Zr", "level": "(-1/-2)", "lies_on": "site 1 of O's 4 kinds (1 Hf and 2 Zr at a mean 2.11 Å in the crystal)", "series": ["Capture at the levels of F_O–Y_Zr in Hf₀.₅Zr₀.₅O₂ in hafnia's polar orthorhombic form, with Hf and Zr in alternate (001) planes", "Capture at the (-1/-2) level of F_O in Hf₀.₅Zr₀.₅O₂ in hafnia's polar orthorhombic form, with Hf and Zr in alternate (001) planes, alone and with a neighbouring defect", "Capture at the (-1/-2) level of Y_Zr in Hf₀.₅Zr₀.₅O₂ in hafnia's polar orthorhombic form, with Hf and Zr in alternate (001) planes, alone and with a neighbouring defect"], "method": "Every value is calculated by DFT, and not measured, in our plane-wave PAW DFT code. Each is under its method's name: the screened hybrid HSE06; DD-r²SCAN, which is r²SCAN with a share of 1/ε∞ = 0.205 of unscreened exact exchange; the middle-range hybrid HISS; or plain r²SCAN, whose gap is too narrow. The cell has 144 sites, on r²SCAN's lattice, with one mean-value k-point and smooth cutoffs centred on 510 eV (HSE06 and HISS) and 570 eV (DD-r²SCAN and r²SCAN). Each charge's start came from a search of many sites, shapes and spins in r²SCAN and HSE06, on an earlier build. HSE06 relaxed those starts. To find two states that a downhill path joins, one charge's structure is then given the other charge and relaxed. Each method relaxed both states at those spins, and followed each along the line through the minima, with closed shells kept unpolarised. Lower electronic states were searched for at both minima's structures, and not at the other points. The points take a looser SCF tolerance than the default, which moved a test's energy by under 0.2 meV. Where the carrier leaves its orbital on the defect, the difference of the two curves is extended as a straight line. Levels have Kumagai and Oba's correction (Phys. Rev. B 89, 195205), and count from that method's own band edges. The ions beyond the cell are added, as a second vibration that a point charge displaces, to the relaxation energies, Huang–Rhys factors, light, barriers and cross-sections. Cross-sections follow Alkauskas, Yan and Van de Walle (Phys. Rev. B 90, 075202), on each method's anharmonic curves. All take HSE06's electron–phonon coupling with the bands within 26 meV of the edge, uncorrected for the cell's charge, and a point charge's Sommerfeld factor at HSE06's harmonic mean mass. That analysis is by our own code. There is no spin–orbit coupling, dispersion term, vibrational entropy or narrowing of the gap by vibrations.", "lab_check": {"result": "This kind missed most of the marks that were set before it was compared with measurements. Only its levels passed. The figures are HSE06's, mostly for Si, Ge and GaN, and no gate oxide or silicon nitride was checked.", "levels": "Passed in HSE06 and DD-r²SCAN, and missed in the other two. 55 of 57 were found, and missed by 0.13 eV on average (10% of the gap), and by up to 0.67. DD-r²SCAN's missed by 0.13, HISS's by 0.18 and r²SCAN's by 0.28. Differences within a host missed by 0.14 eV, which is 90% of their mean size, though those over 0.2 eV had the right sign in 93% of pairs. The only three in oxides (Ga₂O₃ and ZnO) were all about 0.4 eV too shallow (34 to 71% of their depth). HSE06's gaps of GaN and AlN are 8% too narrow, and the other hybrids' 5 to 16% too wide. Oxides' gaps may be further off.", "relaxation_energies": "Missed. 20 were too large by 0.17 eV on average (53% of the measured mean), as an offset and not a factor, and the other hybrids' were larger still. In GaN about 0.07 eV of that comes from how the measured ones are defined. Changes within a host were good to 28%, and those over 0.1 eV had the right sign in 96% of pairs. Ten phonon energies were 37% too low, largely as they leave out the ions beyond the cell.", "light": "Missed. All 16 energies were too low, by 0.45 eV on average (17%; DD-r²SCAN's missed by 12% and HISS's by 11%) and by up to 1.3 in ZnO, though changes over 0.2 eV within a host all had the right sign. Ten widths in GaN were within 11% on average, but their order was unreliable.", "cross_sections": "Missed badly. 30 of 44 got a value. The 16 that release under three times their relaxation energy were off by a median factor of 10, and by up to 10⁵. The other 14 were off by a median factor of about 6,000, and by up to 10¹⁰ or more, nearly all too low, as were all 7 at attractive centres.", "barriers": "Missed. The cross-sections' own had a value for only 11, which missed by 0.02 eV on average, or as much as their size. Of the 16 classical barriers on the curves, 8 were under 0.1 eV, and the rest were 0.12 to 2.3 eV. So a high barrier or a small cross-section here doesn't show that the real capture is slow."}, "known_error": "A random sample, of 69 levels of 25 defects, was repeated in HSE06 in a cell about twice as large, at one k-point. In gaps over 2 eV the levels moved by 0.3% of the gap on average, the relaxation energies by 1.5% of their mean and the barriers by 5% of theirs. In narrower gaps those were 1.3%, 7% and 27%, the last mostly in a few cases. Cross-sections typically moved under twofold, but at worst by over 10⁵ (in Ge). By the later, fuller set of those repeats, about one in nine distances between the minima, and one in seven Huang–Rhys factors, moved by 10% or more. Searching 26 crossings in all coordinates changed their barriers by about 20% of their mean, and lowered 5 by over 0.1 eV. In a small cell, VASP's HSE06 repeated 172 sums of the two relaxation energies to 0.3% of their mean in the wider gaps, and to 0.5% in the narrower. In one more it ended in another electronic state, and was 55% higher. A barrier that rests on an extended curve is rough. Searching 61 defects again, with three times the random moves, found a lower state at 7 of their 183 stable charges (4%).", "definitions": "Q is the mass-weighted distance along the straight line from the higher charge's minimum (x = 0) to the lower's (x = 1). A charge's relaxation energy is its energy at the other's structure above its own minimum. Its phonon energy is from the cell's curvature along Q about that minimum, and its Huang–Rhys factor counts the phonons in its relaxation. A barrier on the curves is the least classical energy at which the two states meet, with the carrier at its band's edge. Tunnelling or a crossing off the line can make a real activation energy far lower, and a repulsive centre's field adds to it. Marcus's is (released − λ)²/4λ, for the mean relaxation energy λ, where the two are within twofold. A capture is inverted if it releases more than the final charge's relaxation energy. Light's energies are vertical ones, between the level and that band's edge. They're given where they lie in the gap and both charges keep the carrier on the defect, and don't show that it glows. A width is at half height, for a Gaussian. It takes one vibration along the line for all those in the cell, and so is narrower than they would give wherever soft and stiff ones both take part. A cross-section is for direct capture by many phonons alone, into one final structure, and is the coefficient over √(3kT/m), with the density-of-states mass. It leaves out capture through excited or hydrogen-like states, other vibrations, Auger capture and light, so a real one can be far larger. The carrier is taken to be in its band, though many oxides trap holes by themselves. A host's atom between the sites, with an empty site beside it, has sometimes just swung aside by about 1 Å, with its bonds whole. A small v is a vacancy.", "notes_with_values_in_HSE06_unless_they_name_another_method": ["In this host HSE06 traps a hole with no defect, about 0.35 eV from its band's edge. So a defect binds one only by as much as its level is deeper than that.", "Some of these results are doubtful; see the notes after them."], "band_gap_eV": {"HSE06": 5.62, "DD-r²SCAN": 6.33, "HISS": 6.49, "r²SCAN": 4.47}, "level_above_valence_band_eV": {"HSE06": 5.41, "DD-r²SCAN": 5.86, "HISS": 6.25, "r²SCAN": 4.57}, "distance_between_the_minima_u½Å": {"HSE06": 2.73, "DD-r²SCAN": 2.91, "HISS": 3.6, "r²SCAN": 2.61}, "longest_move_of_an_atom_Å": {"HSE06": 0.23, "DD-r²SCAN": 0.23, "HISS": 0.29, "r²SCAN": 0.23}, "part_of_each_relaxation_energy_from_ions_beyond_the_cell_eV": 0.29, "states": [{"charge": -1, "net_spin_μB": 1, "structure_in_HSE06": "One F lies on a 3-fold site of O, with 1 Hf at 2.13 Å, 1 Y at 2.19 Å, 1 Zr at 2.30 Å and 3 O at 2.52 to 2.63 Å. One Y lies on a 7-fold site of Zr, with 1 F at 2.19 Å and 6 O at 2.19 to 2.37 Å. Those two atoms are 2.19 Å apart.", "relaxation_energy_eV": {"HSE06": 0.97, "DD-r²SCAN": 1.01, "HISS": 1.13, "r²SCAN": 0.85}, "phonon_energy_meV": {"HSE06": 25, "DD-r²SCAN": 24, "HISS": 23, "r²SCAN": 24}, "Huang_Rhys_factor": {"HSE06": 31.0, "DD-r²SCAN": 34.0, "HISS": 40.0, "r²SCAN": 27.0}}, {"charge": -2, "net_spin_μB": 0, "structure_in_HSE06": "One F lies 0.51 Å from a 3-fold site of O, with 1 Hf at 2.11 Å, 1 Y at 2.19 Å, 1 Zr at 2.32 Å and 5 O at 2.47 to 2.70 Å. One Y lies on a 7-fold site of Zr, with 1 F at 2.19 Å and 6 O at 2.20 to 2.42 Å. Those two atoms are 2.19 Å apart.", "relaxation_is_a_rough_one_from_an_extended_curve_in": "HSE06, DD-r²SCAN, HISS and r²SCAN", "relaxation_energy_eV": {"HSE06": 0.85, "DD-r²SCAN": 0.95, "HISS": 1.21, "r²SCAN": 0.72}, "phonon_energy_meV": {"HSE06": 29, "DD-r²SCAN": 29, "HISS": 30, "r²SCAN": 26}, "Huang_Rhys_factor": {"HSE06": 23.0, "DD-r²SCAN": 26.0, "HISS": 35.0, "r²SCAN": 20.0}}], "electron_capture": {"reaction": "F_O–Y_Zr(-1) + e⁻ → F_O–Y_Zr(-2)", "centre": "repulsive", "energy_released_eV": {"HSE06": 0.21, "DD-r²SCAN": 0.47, "HISS": 0.25, "r²SCAN": -0.11}, "barrier_on_the_curves_eV": {"DD-r²SCAN": 0.06}, "Marcus's_barrier_eV": {"HSE06": 0.14, "DD-r²SCAN": 0.07, "HISS": 0.18, "r²SCAN": 0.25}, "absorbed_light_that_frees_the_carrier_eV": {"HSE06": 1.18, "DD-r²SCAN": 1.48, "HISS": 1.38, "r²SCAN": 0.75}, "direct_multiphonon_cross_section_at_300_K_cm²": {"HSE06": 1.5e-18, "DD-r²SCAN": 2.6e-17, "HISS": 1.6e-19, "r²SCAN": 9.5e-21}, "its_range_among_the_hybrids_in_decades": 2.2, "in_HSE06": {"coupling_eV_per_u½Å": 0.031, "coupling_taken_at": "F_O–Y_Zr(-2)", "Sommerfeld_factor_at_300_K": 0.015, "coefficient_at_300_K_cm³_per_s": 1.3e-11, "cross_section_cm²": {"150 K": 4.3e-20, "450 K": 7.7e-18}, "its_activation_energy_near_300_K_eV": 0.12}}, "hole_capture": {"reaction": "F_O–Y_Zr(-2) + h⁺ → F_O–Y_Zr(-1)", "centre": "attractive", "energy_released_eV": {"HSE06": 5.41, "DD-r²SCAN": 5.86, "HISS": 6.25, "r²SCAN": 4.57}, "barrier_on_the_curves_eV": {"HSE06": "over 2.5", "DD-r²SCAN": "over 2.5", "HISS": "over 2.5", "r²SCAN": "over 2.5"}, "Marcus's_barrier_eV": {"HSE06": "over 2.5", "DD-r²SCAN": "over 2.5", "HISS": "over 2.5", "r²SCAN": "over 2.5"}, "emitted_light_eV": {"HSE06": 4.44, "DD-r²SCAN": 4.85, "HISS": 5.12, "r²SCAN": 3.72}, "its_width_at_0_K_eV": {"HSE06": 0.5, "DD-r²SCAN": 0.5, "HISS": 0.5, "r²SCAN": 0.48}, "doubts_on_the_cross_section": "In HSE06 the capture releases over three times its relaxation energy, where one vibration gives far too little, and other routes usually take over. An attractive centre often captures much faster through its hydrogen-like states.", "direct_multiphonon_cross_section_at_300_K_cm²": {"HSE06": "under 1e-24", "DD-r²SCAN": "under 1e-24", "HISS": "under 1e-24", "r²SCAN": "under 1e-24"}, "in_HSE06": {"coupling_eV_per_u½Å": 0.01, "coupling_taken_at": "F_O–Y_Zr(-2)", "Sommerfeld_factor_at_300_K": 18.0}}, "agreement_between_methods": {"the_level_lies": {"in the gap's upper half": "HSE06, DD-r²SCAN and HISS", "outside the gap": "r²SCAN"}, "the_lower_barrier_on_the_curves_is": {"the electron's": "HSE06, DD-r²SCAN, HISS and r²SCAN"}, "the_electron's_capture_is": {"not inverted": "HSE06, DD-r²SCAN, HISS and r²SCAN"}, "the_hole's_capture_is": {"inverted": "HSE06, DD-r²SCAN, HISS and r²SCAN"}, "range_of_λ_among_the_hybrids_as_percent_of_its_mean": 26}, "atoms_in_HSE06": {"orbital_that_takes_the_carrier": "By Löwdin's projections at x = 0.5 and one k-point, which can make like atoms differ, it has 34% on Zr1 (mostly d), 19% on Hf3 (mostly d) and 17% on Zr2 (mostly d), and 10% on the half of the atoms that is furthest from the defect.", "bonds_and_near_distances_that_change_most_Å_from_-1_to_-2": ["Hf2–F1 3.034 → 2.795", "Zr1–O11 2.343 → 2.458", "Hf3–O12 2.159 → 2.250", "Zr2–O13 2.059 → 2.133", "O10–Hf4 2.124 → 2.051", "Zr2–O14 2.198 → 2.264"], "columns": "atom | place at x = 0, in Å from the defect's middle | move to x = 1, in Å | moments at x = 0 and 1, in μB | Bader charges likewise", "nearest_atoms": ["F1 | 0.46 -0.84 -0.53 | 0.10 0.12 -0.17 | 0.03 0.00 | -0.84 -0.85", "Y1 | -0.46 0.84 0.53 | 0.01 -0.08 0.03 | 0.01 0.00 | 2.28 2.26", "Hf1 | -0.14 -1.99 -2.21 | 0.00 0.00 -0.02 | 0.01 0.00 | 2.78 2.78", "O1 | 1.00 1.86 1.81 | 0.00 -0.01 0.00 | 0.00 0.00 | -1.40 -1.40", "O2 | -1.58 2.23 -0.85 | 0.01 -0.02 0.01 | 0.00 0.00 | -1.41 -1.41", "O3 | -1.74 2.20 1.79 | 0.01 -0.01 -0.01 | 0.00 0.00 | -1.40 -1.40", "O4 | -1.07 -0.26 2.40 | 0.00 0.02 0.06 | 0.01 0.00 | -1.40 -1.41", "O5 | -2.26 -0.26 -0.32 | 0.00 0.00 0.01 | 0.00 0.00 | -1.38 -1.38", "Zr1 | 2.17 -1.95 0.54 | -0.10 0.00 0.04 | 0.44 0.00 | 2.43 2.24", "O6 | 1.18 1.85 -0.84 | 0.01 0.02 0.01 | 0.00 0.00 | -1.39 -1.39", "O7 | 1.11 -3.25 -0.85 | 0.00 0.02 -0.03 | 0.02 0.00 | -1.41 -1.41", "O8 | 1.61 -0.90 -2.85 | 0.01 0.00 -0.07 | 0.00 0.00 | -1.38 -1.37", "O9 | 3.00 -0.21 -0.28 | 0.00 -0.01 0.03 | 0.01 0.00 | -1.38 -1.39", "Hf2 | 2.51 0.77 -2.08 | -0.01 -0.02 0.02 | 0.01 0.00 | 2.77 2.77", "O10 | 1.00 -3.43 1.82 | 0.07 -0.10 0.02 | 0.05 0.00 | -1.43 -1.43", "Zr2 | -0.43 -4.21 0.47 | 0.01 0.10 0.02 | 0.10 0.00 | 2.69 2.54", "Hf3 | -0.10 -1.93 2.98 | 0.01 -0.02 -0.08 | 0.12 0.00 | 2.70 2.46", "O11 | 3.79 -2.95 -0.82 | 0.00 -0.01 -0.02 | 0.01 0.00 | -1.39 -1.38", "O12 | 0.40 -0.91 4.82 | 0.01 0.01 0.01 | 0.00 0.00 | -1.37 -1.36", "O13 | 0.42 -5.94 -0.26 | 0.02 0.03 0.00 | 0.00 0.00 | -1.38 -1.38", "O14 | -2.21 -5.25 -0.28 | 0.00 0.01 -0.01 | 0.00 0.00 | -1.37 -1.37", "Hf4 | 2.53 -4.29 3.02 | 0.03 -0.01 0.01 | 0.02 0.00 | 2.77 2.75"]}, "curves_in_HSE06": {"columns": "x | Q in u½Å | the cell's energy in eV above its own minimum, of F_O–Y_Zr(-1) | of F_O–Y_Zr(-2). Brackets mark a point that the curve leaves out, as one charge's electrons are changing their state there or before it, and a dash one that wasn't obtained.", "points": ["-2.25 | -6.16 | 2.605 | –", "-2.02 | -5.53 | 1.961 | –", "-1.11 | -3.04 | 0.484 | –", "-0.48 | -1.31 | 0.116 | (0.696)", "0.00 | 0.00 | 0.000 | (0.516)", "0.25 | 0.68 | 0.038 | 0.335", "0.50 | 1.37 | 0.158 | 0.163", "0.75 | 2.05 | 0.372 | 0.044", "1.00 | 2.73 | 0.689 | 0.000", "1.46 | 3.98 | 1.551 | 0.166", "1.85 | 5.07 | 2.637 | 0.619", "2.26 | 6.18 | 4.075 | 1.414", "2.68 | 7.33 | 5.916 | 2.612"]}, "host_crystal": {"primitive_cell_Å": ["0.0000 5.0511 0.0000", "-0.0077 0.0000 5.0781", "5.2654 0.0000 -0.0080"], "supercell_matrix": [[-2, 1, -1], [1, -2, -1], [-1, -2, 1]], "nearest_image_Å": 12.5, "means_over_directions_in_r²SCAN": {"optical_permittivity": 4.88, "static_permittivity": 23.6, "mean_longitudinal_optical_phonon_meV": 83}, "masses_of_one_band_and_valley_in_HSE06": {"electron": {"density_of_states": 1.8, "harmonic_mean": 1.8}, "hole": {"density_of_states": 2.5, "harmonic_mean": 1.7}}}, "notes_on_the_results": {"notes_with_values_in_HSE06_unless_they_name_another_method": ["F_O–Y_Zr(-1) is never the lowest charge (a negative U), by at least 0.02 eV: 0 and -2 are equal at 5.44 eV from the valence band's edge.", "In r²SCAN the level lies outside the gap, so one of the two charges would give up its carrier to a band.", "With no defect, this host traps electrons in HSE06, and this level is little deeper than that, if at all. "]}, "run_times": ["HSE06 relaxation and search for lower electronic states in our DFT code, 3 runs (144 atoms): 42 to 62 s each on one H100.", "HSE06 in our DFT code: both charges' relaxations, the points of both curves, and the searches for lower electronic states (144 atoms): 243 s on one H100.", "HSE06 relaxation of the perfect supercell, and band edges in the primitive cell, in our DFT code (144 atoms): 24 s on one H200.", "HSE06 electron–phonon couplings with the band edges in our DFT code (144 atoms): 67 s on one H100.", "DD-r²SCAN in our DFT code: both charges' relaxations, the points of both curves, and the searches for lower electronic states (144 atoms): 346 s on one H100.", "DD-r²SCAN relaxation of the perfect supercell, and band edges in the primitive cell, in our DFT code (144 atoms): 31 s on one H200.", "HISS in our DFT code: both charges' relaxations, the points of both curves, and the searches for lower electronic states (144 atoms): 386 s on one H100.", "HISS relaxation of the perfect supercell, and band edges in the primitive cell, in our DFT code (144 atoms): 34 s on one H200.", "r²SCAN in our DFT code: both charges' relaxations, the points of both curves, and the searches for lower electronic states (144 atoms): 1,622 s on 32 vCPUs (AMD EPYC 9755).", "r²SCAN relaxation of the perfect supercell, and band edges in the primitive cell, in our DFT code (144 atoms): 30 s on 32 vCPUs (AMD EPYC)."]}